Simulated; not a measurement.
{"formula": "C28H22Ag2Cl2O8", "space_group": "P-1", "property": "effective masses", "method": {"name": "r²SCAN+rVV10 without spin–orbit coupling or phonons, as the bare bands' conductivity masses, averaged over each edge's carriers at 300 K", "program": "The DFT code and BoltzTraP2 26.3.1"}, "notes": ["A carrier's mass is the harmonic mean over directions.", "The distance to the next band is the least at one k-point, among the states within 0.1 eV of the edge.", "A density-of-states mass gives the effective density of states at 300 K, and can lie under the conductivity mass where a band isn't parabolic.", "Coordinates of k are in the reciprocal axes of the conventional cell.", "The remaining notes are on the crystal's structure and ground state.", "r²SCAN+rVV10 puts Cu's and Ag's filled d levels too high, so such a compound's gap is typically 0.6 to 1.1 eV too narrow, and can close."], "caution": "Some of these results are doubtful; see the notes after them.", "structure": {"cell": {"a": 7.929, "b": 8.729, "c": 10.233, "alpha": 108.53, "beta": 94.05, "gamma": 110.65}, "sites": [["Ag", "2i", 0.0858, 0.2518, 0.1389], ["H", "2i", 0.1018, 0.248, 0.5115], ["H", "2i", 0.0919, 0.5327, 0.7595], ["H", "2i", 0.1591, 0.4792, 0.407], ["H", "2i", 0.208, 0.9876, 0.5464], ["H", "2i", 0.2435, 0.5427, 0.0491], ["H", "2i", 0.3497, 0.3015, 0.9766], ["H", "2i", 0.3394, 0.7546, 0.296], ["H", "2i", 0.3596, 0.5269, 0.5984], ["H", "2i", 0.3528, 0.0643, 0.9604], ["H", "2i", 0.4582, 1.0012, 0.7159], ["H", "2i", 0.4521, 0.277, 0.5298], ["C", "2i", 0.0275, 0.3675, 0.3743], ["C", "2i", 0.0062, 0.7589, 0.5637], ["C", "2i", 0.1143, 0.6391, 0.7206], ["C", "2i", 0.1808, 0.8909, 0.5959], ["C", "2i", 0.2903, 0.7751, 0.7551], ["C", "2i", 0.3212, 0.8991, 0.6911], ["C", "2i", 0.3251, 0.5238, 0.1276], ["C", "2i", 0.382, 0.3837, 0.0872], ["C", "2i", 0.3846, 0.647, 0.2658], ["C", "2i", 0.4465, 0.5128, 0.6763], ["C", "2i", 0.4429, 0.7848, 0.854], ["C", "2i", 0.4722, 0.0717, 0.0248], ["C", "2i", 0.4999, 0.3717, 0.6374], ["C", "2i", 0.4973, 0.3618, 0.186], ["O", "2i", -0.0289, 0.9566, 0.1244], ["O", "2i", 0.0682, 0.2391, 0.7536], ["O", "2i", 0.1243, 0.7633, 0.0792], ["O", "2i", 0.2187, 1.0032, 0.2984], ["Cl", "2i", 0.0635, 0.8705, 0.1901]], "relaxed_in": "r²SCAN+rVV10", "starting_structure": "a measured one from the Crystallography Open Database"}, "values": {"electron_mass_mₑ": 7.6, "electron_masses_by_direction_mₑ": {"at 3° from [011]": 3.3, "at 22° from a": 15, "at 17° from [11−1]": 39}, "electron_density_of_states_mass_mₑ": 6.6, "effective_density_of_conduction_states_at_300_K_per_cm3": 4.3e+20, "conduction_bottom_at": "zone-boundary point k = (0.5, −0.5, 0)", "distance_to_the_next_conduction_band_eV": 0.88, "hole_mass_mₑ": 6.4, "hole_masses_by_direction_mₑ": {"at 19° from a": 3.2, "at 13° from [110]": 8.2, "at 6° from the normal to the ab plane": 33}, "hole_density_of_states_mass_mₑ": 5.0, "effective_density_of_valence_states_at_300_K_per_cm3": 2.8e+20, "valence_top_at": "zone-boundary point k = (0.5, −0.5, 0)", "distance_to_the_next_valence_band_eV": 0.8}, "ground_state": {"method": "r²SCAN+rVV10", "program": "dft", "energy_above_hull_meV_per_atom": 490, "magnetic_order": "none"}, "notes_on_the_results": {"notes": ["The remaining notes are on the crystal's structure and ground state.", "Its volume ends 6% smaller than in the measured structure from which it began. The calculation leaves out thermal and zero-point expansion."], "on_the_method": {"known_error": "We have no test on bands as narrow as its electrons' and holes', whose masses depend strongly on the functional, and whose real carriers often hop as small polarons."}}, "run_times": {"this_property": ["r²SCAN+rVV10 single point with band energies, 4 runs (62 atoms, 18 k-points): from 25 s (bands at 51 k-points) to 53 s (bands at 320 k-points) on 16 vCPUs (AMD EPYC), summing to 3.0 min.", "BoltzTraP2, band interpolation and Boltzmann transport (62 atoms, 2 bands, 295 irreducible k-points): 2 s on 4 vCPUs (AMD EPYC).", "Together these used 48 vCPU-minutes."]}}